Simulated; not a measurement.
{"formula": "In2GeTe", "space_group": "I-42d", "property": "Seebeck coefficient against doping and temperature", "of": {"carriers": "electrons"}, "method": {"name": "Boltzmann equation at a constant relaxation time, on HSE06's bands with spin–orbit coupling, as our own script fitted them to its levels and r²SCAN's", "program": "The DFT code and BoltzTraP2 26.3.1", "known_error": "In our tests on five undoped semimetals at 300 K, it had the wrong sign in two, and missed the measured coefficients by 8 to 79 μV/K, while it gave another, Fe₂VAl, a false gap of about 1 eV. In later tests with the DFT code on ScAs and WSi₂, whose bands overlap by over 1 eV, it had the right signs, and missed their small coefficients by up to 7 μV/K. In our tests on 16 doped crystals with gaps under 1 eV in r²SCAN, it missed 66 measured coefficients by 20 μV/K in the median, and nine in ten by under 70."}, "notes": ["BoltzTraP2 interpolated the bands from 121 k-points that symmetry leaves distinct, and misses further points near the edges by about 2 meV.", "The undoped values hang on the gap, and the coefficient above all on the assumption that electrons and holes have the same relaxation time. At 300 K they hold only for a perfect crystal, since a real one's defects can outnumber so few carriers.", "Each mass is that of one parabolic band with as many electrons and the same conductivity or Seebeck coefficient. Those are of the electrons alone, and count the undoped crystal's own among them.", "The values without an axis are for grains of all orientations side by side.", "While one sign of carrier conducts, the coefficient depends on how the relaxation time changes with energy, and not on its length. The second set of values has scattering in proportion to the density of states, which in doped crystals missed measurements by more, nearly always falling short, and sometimes had the wrong sign.", "Doping only moves the Fermi level in the static crystal's bands, which is crude at 10²¹ per cm³. Phonon drag and polarons are left out, and whether the crystal can be so doped or so heated isn't calculated.", "The remaining notes are on the crystal's structure and ground state.", "The ground state's two gaps alone don't show whether spin–orbit coupling has inverted the bands.", "With spin–orbit coupling a gap in r²SCAN+rVV10 is usually too narrow, unless the bands are inverted, so it needn't be nearer the real one than the gap without."], "caution": "Some of these results are doubtful; see the notes after them.", "structure": {"cell": {"a": 6.358, "c": 12.747}, "sites": [["In", "8d", 0.206, 0.25, 0.125], ["Ge", "4a", 0, 0, 0], ["Te", "4b", 0, 0, 0.5]], "relaxed_in": "r²SCAN+rVV10", "starting_structure": "a calculated one from the Alexandria database"}, "values": {"net_doping_per_cm3": [1e+18, 1e+19, 1e+20, 1e+21], "seebeck_coefficient_microvolt_per_K": {"300 K": [-99, -34, null, null], "600 K": [-176, -68, null, null], "900 K": [-189, -104, null, null]}, "seebeck_coefficient_with_scattering_by_density_of_states_microvolt_per_K": {"300 K": [-48, -3, null, null], "600 K": [-105, -10, null, null], "900 K": [-132, -24, null, null]}, "seebeck_coefficient_by_axis_microvolt_per_K": {"a": {"300 K": [-99, -33, null, null], "600 K": [-175, -68, null, null], "900 K": [-189, -104, null, null]}, "c": {"300 K": [-100, -35, null, null], "600 K": [-178, -69, null, null], "900 K": [-190, -104, null, null]}}, "conductivity_over_relaxation_time_1e18_per_ohm_m_s": {"300 K": [0.63, 3.7, null, null], "600 K": [0.55, 3.5, null, null], "900 K": [0.64, 3.3, null, null]}, "conductivity_over_relaxation_time_by_axis_1e18_per_ohm_m_s": {"a": {"300 K": [0.66, 3.8, null, null], "600 K": [0.58, 3.7, null, null], "900 K": [0.66, 3.5, null, null]}, "c": {"300 K": [0.57, 3.4, null, null], "600 K": [0.5, 3.3, null, null], "900 K": [0.58, 3.1, null, null]}}, "undoped_seebeck_coefficient_microvolt_per_K": {"300 K": -506, "600 K": -254, "900 K": -169}, "undoped_seebeck_coefficient_with_scattering_by_density_of_states_microvolt_per_K": {"300 K": -599, "600 K": -280, "900 K": -178}, "undoped_seebeck_coefficient_by_axis_microvolt_per_K": {"a": {"300 K": -501, "600 K": -255, "900 K": -170}, "c": {"300 K": -516, "600 K": -253, "900 K": -168}}, "undoped_conductivity_over_relaxation_time_1e18_per_ohm_m_s": {"300 K": 0.00064, "600 K": 0.067, "900 K": 0.38}, "undoped_conductivity_over_relaxation_time_by_axis_1e18_per_ohm_m_s": {"a": {"300 K": 0.00067, "600 K": 0.07, "900 K": 0.4}, "c": {"300 K": 0.00057, "600 K": 0.061, "900 K": 0.35}}, "undoped_carriers_of_each_sign_per_cm3": {"300 K": 750000000000000.0, "600 K": 1e+17, "900 K": 7.2e+17}, "fermi_level_above_the_conduction_band_bottom_eV": {"300 K": [0.09, 0.33, null, null], "600 K": [0.06, 0.31, null, null], "900 K": [0.04, 0.29, null, null]}, "conductivity_mass_in_electron_masses": {"300 K": [0.045, 0.076, null, null], "600 K": [0.051, 0.079, null, null], "900 K": [0.061, 0.085, null, null]}, "seebeck_mass_in_electron_masses": {"300 K": [0.036, 0.052, null, null], "600 K": [0.039, 0.054, null, null], "900 K": [0.045, 0.058, null, null]}, "highest_power_factor_over_relaxation_time_1e10_W_per_m_K2_s": {"300 K": 0.65, "600 K": 1.8, "900 K": 4.3}, "doping_at_that_power_factor_per_cm3": {"300 K": 5e+17, "600 K": 2e+18, "900 K": 3e+19}, "seebeck_coefficient_at_that_power_factor_microvolt_per_K": {"300 K": -135, "600 K": -124, "900 K": -76}, "with_a_coefficient_of_at_least_100_microvolt_per_K": {"highest_power_factor_over_relaxation_time_1e10_W_per_m_K2_s": {"900 K": 3.6}, "doping_at_that_power_factor_per_cm3": {"900 K": 1e+19}, "seebeck_coefficient_at_that_power_factor_microvolt_per_K": {"900 K": -101}}, "gap_of_these_bands_eV": 0.36}, "ground_state": {"method": "r²SCAN+rVV10", "program": "dft", "energy_above_hull_meV_per_atom": 6, "magnetic_order": "none"}, "notes_on_the_results": {"notes": ["The bands are r²SCAN's, corrected by a fit to HSE06's own levels at 36 k-points. Near the edges the fit misses a point that is left out of it by about 5 meV, on average.", "The bands have a gap of 0.36 eV, against a gap of 0.10 eV in r²SCAN with spin–orbit coupling. HSE06 was made self-consistent on a thin k-mesh, which can widen a narrow gap by about 0.05 eV.", "Within 0.3 eV of their bottom, the conduction bands have minima at Γ (one valley).", "The undoped crystal's own electrons and holes change the coefficient by 10 μV/K or more up to 10¹⁸ per cm³ at 900 K, and the second set's often at heavier doping and lower temperature too. Those values hang on the gap, and on giving electrons and holes the same relaxation time.", "A null Seebeck coefficient at one doping is where the Fermi level would lie over 0.5 eV beyond the gap, which wasn't calculated.", "The highest power factor is sought among the dopings of 10¹⁷ to 10²¹ per cm³ that give the coefficient the carriers' own sign, and leave the Fermi level within 0.5 eV of the gap. At 900 K it is still rising at one of those limits. At 900 K its coefficient is under 100 μV/K in size, so the carriers' own conduction of heat would leave a poor thermoelectric.", "The remaining notes are on the crystal's structure and ground state.", "In r²SCAN+rVV10, a gap as narrow as this crystal's is often half the real one, or less."]}, "run_times": {"this_property": ["r²SCAN single point, 2 runs (8 atoms): 6 s (32 k-points) and 11 s (147 k-points) on 4 vCPUs (Intel Xeon).", "r²SCAN single point with band energies, 4 runs (8 atoms, 5×5×5 k-mesh): from 11 s (bands at 10 k-points) to 27 s (bands at 61 k-points) on 4 vCPUs (Intel Xeon), summing to 64 s.", "r²SCAN+SOC single point with band energies, 5 runs (8 atoms, 75 k-points): from 14 s (bands at 8 k-points) to 34 s (bands at 60 k-points) on 16 vCPUs (AMD EPYC), summing to 1.8 min.", "r²SCAN+SOC single point with band energies, 2 runs (8 atoms, 75 k-points): 29 s (bands at 4 k-points) and 31 s (bands at 5 k-points) on 4 vCPUs (AMD EPYC).", "Gaussian-process model of a hybrid's correction to the bands, 3 runs: 1 s each on 4 vCPUs (AMD EPYC), summing to 3 s.", "HSE06+SOC single point with band energies, 2 runs (8 atoms, 16 k-points, light settings): 3.8 min (bands at 13 k-points) and 4.1 min (bands at 18 k-points) on 16 vCPUs (AMD EPYC).", "BoltzTraP2, band interpolation and Boltzmann transport (8 atoms, 10 bands, 121 irreducible k-points): 8 s on 4 vCPUs (AMD EPYC).", "BoltzTraP2, band interpolation and search for valleys (8 atoms, 10 bands, 121 irreducible k-points): 8 s on 4 vCPUs (AMD EPYC).", "Together these used 2.8 vCPU-hours."]}}